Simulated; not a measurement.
{"fragment": "SiH2SiH2", "formula": "Si2H4", "face": "ZrSi₂(021)", "about": "Part of a network of reactions for the thermal atomic layer deposition of ZrSi2 on itself. The slab was cut from the crystal at rev-vdW-DF2's lattice (a = 3.698, b = 14.789, c = 3.674 Å), and is 8.9 Å thick, with its lowest 56% of atoms held and Si outermost. In rev-vdW-DF2 it had the lowest surface energy, by only 2.8%, of 36 endings of 9 low-index faces that aren't polar, each in its smallest cell, at chemical potentials midway between those of the film's equilibria with its two neighbouring solids. In rev-vdW-DF2's tests of this slab with Cl, CO and an adatom, a finer k-mesh than the energies' moved an energy of adsorption by up to 0.02 eV (1.3%), a wider cell (where the site was the same) by 0.03 eV (2.3%), and more held layers by 0.10 eV (7.1%), where the percentages are of those energies' mean size. By rev-vdW-DF2's static energies this ending would take up more Si even at the film's Si-poor limit, so a lone fragment here binds to a face that would probably be partly covered.", "method": "Plane-wave PAW DFT. rev-vdW-DF2 made the structures and vibrations, from starts that learned potentials proposed, and r²SCAN+rVV10, optB88-vdW and RPBE are single points on those structures. optB88-vdW is close kin to rev-vdW-DF2, so their agreement shows little, and RPBE has no dispersion, so it binds large fragments too weakly. A star marks what is adsorbed. Each fragment is alone in its cell on a clean face, where a film that grows is crowded and rough. Energies are electronic, with no zero-point energy unless they say so. The slab is Zr18Si36, with its lowest 30 atoms held, in a cell of 0.92 nm² by 25 Å, with a dipole correction. Its k-mesh is 2×2 shifted for structures and 3×3 for energies, which are extrapolated from a Gaussian smearing of 0.2 eV. Each energy had a search for lower electronic states. rev-vdW-DF2's also tested for a magnet, and the other methods have spin only where it found one. Free molecules and solids were relaxed in rev-vdW-DF2 too, in cells and meshes of their own, and each method has one cutoff for them and the slab. Atoms count as bonded within 1.22 times the sum of their covalent radii plus 0.1 Å, and hollows of different stacking aren't told apart. Wavenumbers are with the slab held still, so by the reduced mass the stretch of a bond to one of its atoms is too low, by up to about half where that atom is much the lighter.", "search": "The learned potential PET-MAD relaxed 40 starts, which were made by docking it at random sites. It then tried 16 changes to the lowest. Another learned potential relaxed 96 more starts. DFT relaxed 2 of the proposed structures.", "known_errors": ["Against 9 binding energies of H, O and small molecules on Ru, Rh and Ir, derived from measurements, the mean absolute error was 0.33 eV (29% of the mean size) in rev-vdW-DF2, 0.49 (43%) in r²SCAN+rVV10, 0.33 (29%) in optB88-vdW and 0.29 (25%) in RPBE. In rev-vdW-DF2, all of them were too strong. RPBE's error is mostly that of NH₃ and two alkanes, which it binds too weakly or not at all. In rev-vdW-DF2, 7 differences between them of over 0.2 eV (0.61 on average) were 25% off, and 100% had the right sign. So rev-vdW-DF2 missed our pass mark (0.2 eV and 25%, with differences under 50% off and 85% right in sign). Trends between faces are barely tested. No measured case had a halogen, a precursor or a large ligand, or was on Mo or a compound.", "A random 75 early fragments were searched again, about three times as hard and from another seed. In rev-vdW-DF2 that found a state over 0.1 eV lower (3% of a mean formation energy) in 6 of them, by at most 0.8 eV. The larger ones among them had had about 50 to 65 starts on PET-MAD, where later ones have 112."], "first_starts_that_became_something_else_on_PET-MAD": {"SiH2SiH* + H*": 3, "SiHSiH* + 2 H*": 1}, "formation_energy_eV": {"reaction": "2 SiH4(g) → SiH2SiH2* + 2 H2(g)", "rev-vdW-DF2": -1.99, "r²SCAN+rVV10": -2.12, "optB88-vdW": -1.82, "RPBE": -1.15, "range": "0.97 eV, 55% of their mean size (0.30 eV without RPBE)", "signs": "agree"}, "in_rev-vdW-DF2": {"bonded": "Si to 1 Si and 1 Zr (×2); H to 1 Zr (×2)", "bonds_to_the_slab_Å": {"Si1–Si(s)": [2.33], "Si1–Zr(s)": [2.98], "H2–Zr(s)": [2.18], "Si4–Si(s)": [2.33], "Si4–Zr(s)": [2.98], "H5–Zr(s)": [2.18]}, "own_bonds_Å": {"Si1–H2": 1.57, "Si1–H3": 1.5, "Si1–Si4": 2.37, "Si4–H5": 1.57, "Si4–H6": 1.5}, "bader_charge_e": -0.35, "bader_charges_e": {"Si1": 1.09, "H2": -0.65, "H3": -0.62, "Si4": 1.09, "H5": -0.65, "H6": -0.62}, "work_function_eV": {"clean": 4.95, "with_it": 4.46}, "d_band_centre_of_the_bonded_atoms_when_clean_eV": 1.31, "largest_move_of_a_slab_atom_Å": 0.21, "wavenumbers_cm-1": "129 159 198 278 313 403 407 447 548 587 641 662 1050 1053 1701 1704 2121 2127", "poses_and_their_eV_above_it_on_the_structures_mesh": [["Si to 1 Si and 1 Zr (×2); H to 1 Zr (×2)", 0.0], ["Si to 1 Si and 1 Zr (×2); H to 1 Zr (×2)", 0.41]], "structure_Å": "Si1 0.00 0.00 1.36; H2 -1.47 0.48 1.11; H3 -0.14 -0.74 2.65; Si4 1.32 1.96 1.36; H5 0.32 3.15 1.11; H6 1.95 2.37 2.65; Zr(s) -1.71 0.37 -1.06; Si(s) 0.63 -1.21 -0.53; Zr(s) 0.33 3.41 -1.06; Si(s) 2.68 1.83 -0.53"}, "run_times": ["a search for a fragment's poses with the learned potential PET-MAD (60 atoms): 154 s on 16 vCPUs (Intel Xeon).", "relaxations with a learned potential, and not DFT (60 atoms): 10 s on one shared H100.", "rev-vdW-DF2 relaxation of a slab, 3 runs (54 to 60 atoms): 18 to 43 s each on 16 vCPUs (AMD EPYC).", "rev-vdW-DF2 single point on a slab, with a search for lower electronic states, 3 runs (54 to 60 atoms): 11 to 103 s each on 16 vCPUs (AMD EPYC).", "r²SCAN+rVV10 single point on a slab, with a search for lower electronic states, 2 runs (54 to 60 atoms): 51 to 105 s each on 16 vCPUs (AMD EPYC, Intel Xeon).", "optB88-vdW single point on a slab, with a search for lower electronic states, 2 runs (54 to 60 atoms): 28 to 50 s each on 16 vCPUs (AMD EPYC, Intel Xeon).", "RPBE single point on a slab, with a search for lower electronic states, 2 runs (54 to 60 atoms): 16 to 42 s each on 16 vCPUs (AMD EPYC, Intel Xeon).", "rev-vdW-DF2 force constants of an adsorbate by finite differences in the DFT code (60 atoms): 178 s on 16 vCPUs (AMD EPYC)."]}